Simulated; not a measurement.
{"formula": "Fr2ThPo3", "space_group": "C2/m", "property": "electric field gradients and quadrupole couplings", "method": {"name": "r²SCAN+rVV10", "program": "dft", "known_error": "In our tests on 74 crystals, 83 quadrupole couplings of various elements lay typically 10% from the measured ones, and within 25% four times in five, though small ones can be far off."}, "notes": ["The gradients are for atoms at rest. Vzz is the tensor's principal value of largest size. A coupling is the size of eQVzz/h, for the isotope's tabulated quadrupole moment Q (Stone, IAEA, INDC(NDS)-0833, 2021). A site's number counts its element's sites in the structure's order.", "Spin–orbit coupling is left out, which can move the gradients at and beside Th and Po. In our tests it moved some heavy elements' by next to nothing, and Bi's in Bi₂Se₃ by over half.", "The remaining notes are on the crystal's structure and ground state.", "Nearly all the compounds of Fr and Po from which the hull is built are copies of like elements' compounds, so a missing competing phase is likelier than usual.", "Without spin–orbit coupling, the gap in r²SCAN+rVV10 of a compound of Pb, Bi or Po can be far wider than the real one, as it is in PbTe and Bi₂Te₃.", "With spin–orbit coupling a gap in r²SCAN+rVV10 is usually too narrow, so it needn't be nearer the real one than the gap without."], "values": {"sites": {"Fr1": {"Vzz_1e21_V_per_m2": -24.8, "asymmetry": 0.44}, "Fr2": {"Vzz_1e21_V_per_m2": 14.6, "asymmetry": 0.25}, "Fr3": {"Vzz_1e21_V_per_m2": -19.8, "asymmetry": 0.14}, "Th": {"Vzz_1e21_V_per_m2": -2.86, "asymmetry": 0.34, "Vzz_axis": "at 53° to its shortest bond (to Po)", "isotope": "229Th", "quadrupole_coupling_size_MHz": 215, "highest_NQR_line_MHz": 63.3}, "Po1": {"Vzz_1e21_V_per_m2": -7.64, "asymmetry": 0.71}, "Po2": {"Vzz_1e21_V_per_m2": -7.75, "asymmetry": 0.16}}}, "structure": {"cell": {"a": 8.651, "b": 14.894, "c": 9.606, "beta": 107.48}, "sites": [["Fr", "2a", 0, 0, 0], ["Fr", "2d", 0, 0.5, 0.5], ["Fr", "4g", 0, 0.3548, 0], ["Th", "4h", 0, 0.169, 0.5], ["Po", "4i", 0.1811, 0, 0.6938], ["Po", "8j", 0.2362, 0.1936, 0.2949]], "relaxed_in": "r²SCAN+rVV10", "starting_structure": "a guess, made by putting other elements into another crystal's structure, with its cell estimated from like compounds, by learned potentials and a fit to DFT's volumes"}, "ground_state": {"method": "r²SCAN+rVV10", "program": "dft", "energy_above_hull_meV_per_atom": 0, "magnetic_order": "none"}, "notes_on_the_results": {"notes": ["We haven't compared a gradient at Fr1, Fr2, Fr3, Th, Po1 and Po2 with measurement, so the known error doesn't cover it."]}, "run_times": {"this_property": ["r²SCAN+rVV10 single point with electric field gradients (12 atoms, 84 k-points): 13 s on 16 vCPUs (AMD EPYC)."]}}